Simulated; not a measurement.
{"formula": "YAsO4", "space_group": "I4_1/amd", "property": "relaxed structure and ground state", "method": {"name": "r²SCAN0", "program": "dft", "in_general": "The crystal is relaxed with density functional theory in a plane-wave PAW code, using r²SCAN0, a hybrid of r²SCAN with a quarter of exact exchange, with spin. DFT starts from a learned potential's guess (PET-MAD or PET-OMat) where that lies near the starting structure, and from the starting structure too where the guess goes far. A few collinear magnetic orders are tried wherever a moment survives, and the relaxation keeps the starting symmetry unless such an order lowers it. All this is at 0 K, for perfectly ordered crystals, without zero-point energy, spin–orbit coupling, a Hubbard U or long-range dispersion forces. Here r²SCAN relaxes each crystal first and searches its magnetic orders. r²SCAN0 then relaxes it again on a coarser k-mesh, and its energy is corrected to the usual mesh by the change that r²SCAN shows between the two. In HSE06, where we tested it, that leaves an error of about 2 meV per atom in an insulator, and up to 20 in a metal. Where both functionals give a crystal no moments and a gap of over 0.15 eV, and r²SCAN shows that the coarser mesh displaces its structure, that is corrected in the same way."}, "values": {"volume_Å3_per_atom": 12.89, "density_g_per_cm3": 4.89, "formation_energy_eV_per_atom": -2.672, "band_gap_eV": 7.56, "least_direct_gap_eV": 7.56, "magnetic_order": "none"}, "structure": {"origin_choice": 2, "cell": {"a": 7.027, "c": 6.264}, "sites": [["Y", "4a", 0, 0.75, 0.125], ["As", "4b", 0, 0.25, 0.375], ["O", "16h", 0, 0.069, 0.2022]], "relaxed_in": "r²SCAN0", "starting_structure": "a calculated one from the Materials Project", "before_relaxation": {"space_group": "I4_1/amd", "origin_choice": 2, "cell": {"a": 7.068, "c": 6.311}, "sites": [["Y", "4a", 0, 0.75, 0.125], ["As", "4b", 0, 0.25, 0.375], ["O", "16h", 0, 0.0682, 0.2]]}}, "notes_on_the_results": {"notes": ["Relaxed YAsO₄: space group I4_1/amd, 12 atoms in the primitive cell, 12.89 Å³ per atom, 4.89 g/cm³", "Neighbours: Y has 8 O (4 at 2.29 and 4 at 2.41 Å). As has 4 O at 1.67 Å [AsO₄ tetrahedron, angles 99 to 115°]. O has 1 As at 1.67 Å and 2 Y at 2.29 and 2.41 Å. The shortest Y–Y distance is 3.85 Å.", "Formation energy: −2.672 eV per atom, from hcp Y (space group P6_3/mmc, antiferromagnetic in the lowest state that our search found in r²SCAN0, unlike the real metal), grey As (space group R-3m) and O₂ molecules.", "Magnetism: no moments.", "r²SCAN had relaxed the crystal to 13.10 Å³ per atom.", "Band gap (r²SCAN0): 7.56 eV, direct, at Γ. On this structure r²SCAN's gap is 5.14 eV, and direct."]}, "run_times": {"this_calculation": ["r²SCAN single point, 4 runs (12 atoms): from 3 s (3×3×3 k-mesh) to 9 s (256 k-points) on 4 vCPUs, summing to 26 s.", "r²SCAN relaxation (12 atoms, 4×4×4 k-mesh, 4 steps): 5 s on 4 vCPUs (Intel Xeon 6975P-C).", "r²SCAN0 relaxation (12 atoms, 3×3×3 k-mesh, 6 steps): 19 s on 16 vCPUs (Intel Xeon).", "r²SCAN single point with band energies, 3 runs (12 atoms, 4×4×4 k-mesh): from 4 s (bands at 9 k-points) to 6 s (bands at 60 k-points) on 4 vCPUs (AMD EPYC), summing to 14 s.", "r²SCAN0 single point with band energies (12 atoms, 32 k-points, bands at 2 k-points): 18 s on 16 vCPUs (AMD EPYC).", "Together these used 13 vCPU-minutes."]}}